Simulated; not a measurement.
{"formula": "MnSn3Te4", "space_group": "Cmmm", "property": "Bader charges", "method": {"name": "r²SCAN+rVV10, with Bader's analysis of the density", "program": "our DFT code", "known_error": "In our tests on over 100 crystals, our DFT code's and VASP's mean charges of an element differed by 0.01 e in the median, and by about 0.3 e at most, in perchlorates, where our DFT code's match a calculation with all the electrons."}, "notes": ["Sites are numbered by element in the order of the structure's list, and are given only where an element's atoms differ by 0.05 e or more.", "A Bader charge is not an oxidation state: in a salt it's usually smaller, and in an alloy it also counts how the atoms share the space.", "Our own script averages the atoms' charges, and gives any maximum of the density on a bond between two like atoms of a non-metal or metalloid to those atoms.", "Electrons between the atoms, as in an electride, count as an atom's unless the density has a maximum there.", "The values leave out spin–orbit coupling.", "The remaining notes are on the crystal's structure and ground state.", "r²SCAN+rVV10 can give a metal moments that are too large, or that the real one lacks, and can choose the wrong order."], "caution": "The crystal's structure or ground state is in some doubt; see the notes after the results.", "values": {"mean_charges_e": {"Mn": 0.99, "Sn": 0.7, "Te": -0.77}, "charges_of_unlike_sites_e": {"Te1": -0.8, "Te2": -0.74}, "mean_basin_volumes_Å3": {"Mn": 15.4, "Sn": 25.2, "Te": 36.9}}, "structure": {"cell": {"a": 8.782, "b": 12.382, "c": 4.391}, "sites": [["Mn", "2a", 0, 0, 0], ["Sn", "2b", 0.5, 0, 0], ["Sn", "4f", 0.25, 0.25, 0.5], ["Te", "4h", 0.2315, 0, 0.5], ["Te", "4i", 0, 0.2392, 0]], "relaxed_in": "r²SCAN+rVV10", "starting_structure": "a calculated one from the Alexandria database"}, "ground_state": {"method": "r²SCAN+rVV10", "program": "our DFT code", "energy_above_hull_meV_per_atom": 34, "magnetic_order": "antiferromagnetic"}, "notes_on_the_results": {"notes": ["The remaining notes are on the crystal's structure and ground state.", "The ground state's bands, in r²SCAN+rVV10, touch or overlap only slightly, and that functional can close a real gap."]}, "run_times": {"this_property": ["Our DFT code, r²SCAN+rVV10 single point with Bader charges (16 atoms, 216 k-points, spin-polarised): 66 s on 16 vCPUs (AMD EPYC)."]}}